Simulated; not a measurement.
{"formula": "C15H22O2", "space_group": "C2", "property": "orbital make-up of the electronic states", "method": {"name": "r²SCAN+rVV10, with Löwdin's projections of the states", "program": "our DFT code", "known_error": "In our tests on 61 crystals, our DFT code and VASP agreed within 0.05 eV on a centre and 1 point on a share nine times in ten, but another choice of orbitals often changes a share by 10 to 60% of itself, and typically moves a centre by 0.1 eV, or by 0.3 for an early metal's d and 0.7 for a metal's p."}, "notes": ["Our DFT code projects the states on free atoms' orbitals, made orthogonal by Löwdin's method, and our own script averages over energy, so counts and shares are approximate.", "A shell's centre is the mean energy of the middle 80% of its filled states, over all its element's atoms, and its marks are the means around their 10% and 90% points. Its count includes its share of the bonds, so a formally empty shell has one too.", "What a shell has below the lowest energy that is counted, as in the 2s bands of N, O and F, is left out, so its count can be short.", "Energies are from the valence-band top, and states are counted down to −12 eV. A shell may have gaps between its marks, so its centre is a mean and needn't be a level. Weight in a distant band can pull a mark far out, and the centre too.", "The shares of the highest filled and the lowest empty state are means over any states that are degenerate with them. Those within 0.3 eV can differ, since a flatter band nearby can outweigh that state.", "The rest of the states lies in shells that aren't named, such as most elements' outer s, or in no orbital, as between the atoms.", "The remaining notes are on the crystal's structure and ground state.", "In a crystal of molecules, the gap in r²SCAN+rVV10 was typically 35 to 45% narrower than by G₀W₀ in our tests."], "structure": {"cell": {"a": 18.159, "b": 9.174, "c": 7.635, "beta": 98.97}, "sites": [["C", "4c", 0.018, 0, 0.2308], ["C", "4c", 0.034, 0.7507, 0.7257], ["C", "4c", 0.0373, 0.9133, 0.7297], ["C", "4c", 0.0718, 0.4409, 0.1721], ["C", "4c", 0.0896, 0.9514, 0.1862], ["C", "4c", 0.1085, 0.9785, 0.6934], ["C", "4c", 0.1104, 0.3965, 0.4957], ["C", "4c", 0.1241, 0.4547, 0.3415], ["C", "4c", 0.1436, 0.0724, 0.1605], ["C", "4c", 0.1626, 0.4037, 0.661], ["C", "4c", 0.1945, 0.5366, 0.3335], ["C", "4c", 0.2243, 0.0265, 0.1599], ["C", "4c", 0.2302, 0.5942, 0.5133], ["C", "4c", 0.2334, 0.6512, 0.911], ["C", "4c", 0.238, 0.4757, 0.6558], ["H", "4c", 0.0095, 0.1173, 0.2322], ["H", "4c", 0.0211, 0.7105, 0.3296], ["H", "4c", 0.0209, 0.3821, 0.187], ["H", "4c", 0.0461, 0.7097, 0.8619], ["H", "4c", 0.0572, 0.5499, 0.12], ["H", "4c", 0.0757, 0.7059, 0.6523], ["H", "4c", 0.059, 0.3375, 0.5019], ["H", "4c", 0.0994, 0.3873, 0.0717], ["H", "4c", 0.1085, 0.0973, 0.6963], ["H", "4c", 0.1211, 0.9403, 0.5653], ["H", "4c", 0.1216, 0.1232, 0.0325], ["H", "4c", 0.1539, 0.9389, 0.7939], ["H", "4c", 0.1395, 0.1585, 0.258], ["H", "4c", 0.1827, 0.6257, 0.2385], ["H", "4c", 0.1754, 0.6223, 0.9158], ["H", "4c", 0.1952, 0.6826, 0.5512], ["H", "4c", 0.2244, 0.9327, 0.0717], ["H", "4c", 0.2328, 0.4629, 0.2782], ["H", "4c", 0.2155, 0.1421, 0.4968], ["H", "4c", 0.2276, 0.8875, 0.3868], ["H", "4c", 0.2339, 0.7485, 0.8285], ["H", "4c", 0.2401, 0.1821, 0.9562], ["O", "4c", 0.1056, 0.8229, 0.166], ["O", "4c", 0.147, 0.3481, 0.7972]], "relaxed_in": "r²SCAN+rVV10", "starting_structure": "a measured one from the Crystallography Open Database"}, "values": {"filled_shells": {"C 2p": {"electrons_per_atom": 2.9, "centre_eV": -4.45, "lower_mark_eV": -8.0, "upper_mark_eV": -1.5}, "H 1s": {"electrons_per_atom": 0.7, "centre_eV": -4.64, "lower_mark_eV": -8.7, "upper_mark_eV": -2.2}, "O 2p": {"electrons_per_atom": 4.6, "centre_eV": -2.91, "lower_mark_eV": -6.3, "upper_mark_eV": 0.0}}, "shares_within_0.3_eV_of_the_valence_band_top_percent": {"O 2p": 66, "C 2p": 27, "H 1s": 3, "the rest": 4}, "shares_within_0.3_eV_of_the_conduction_band_bottom_percent": {"C 2p": 67, "O 2p": 19, "H 1s": 10, "the rest": 3}, "shares_of_the_highest_filled_state_percent": {"O 2p": 66, "C 2p": 28, "H 1s": 3, "the rest": 4}, "shares_of_the_lowest_empty_state_percent": {"C 2p": 67, "O 2p": 19, "H 1s": 10, "the rest": 4}}, "ground_state": {"method": "r²SCAN+rVV10", "program": "our DFT code", "energy_above_hull_meV_per_atom": 124, "magnetic_order": "none"}, "notes_on_the_results": {"notes": ["The remaining notes are on the crystal's structure and ground state.", "Its volume ends 10% smaller than in the measured structure from which it began. The calculation leaves out thermal and zero-point expansion."]}, "run_times": {"this_property": ["Our DFT code, r²SCAN+rVV10 single point with density of states (78 atoms, 36 k-points, 392-point k-mesh for the density of states): 6.3 min on 16 vCPUs (Intel Xeon)."]}}